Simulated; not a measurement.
{"formula": "Ba2GdCl7", "space_group": "P2_1/c", "property": "refractive index and optical absorption", "method": {"name": "r²SCAN+rVV10 by independent particles, moved to HSE06's gap, without excitons, local fields, phonons or spin–orbit coupling", "program": "dft", "known_error": "We have no test on magnets, and in our tests on 54 other crystals with direct gaps over 1.2 eV, it missed the refractive index measured below the gap by 3% on average."}, "notes": ["In a magnet one shift for all transitions is crude, and those within an ion's own shell, which colour many such crystals, are missing. r²SCAN+rVV10 misplaces the f levels of Gd, so the transitions from or to them are unreliable.", "The onsets rest on HSE06's gap, which is too narrow in such halides, and leave out excitons, which lower a real edge and so take back part of that error. In our tests on five, that gap lay from 1.5 eV under the measured edge of absorption to 0.3 above it.", "Coordinates of k are in the reciprocal axes of the conventional cell.", "The remaining notes are on the crystal's structure and ground state.", "The gap of a halide in r²SCAN+rVV10 is typically 25 to 35% too narrow, by our tests.", "r²SCAN+rVV10 can choose the wrong magnetic order, or give one to a crystal that really has none."], "caution": "The crystal's structure or ground state is in some doubt; see the notes after the results.", "structure": {"cell": {"a": 6.763, "b": 15.57, "c": 10.53, "beta": 90.66}, "sites": [["Ba", "4e", 0.2361, 0.0616, 0.3248], ["Ba", "4e", 0.2369, 0.7209, 0.4486], ["Gd", "4e", 0.2825, 0.1266, 0.7839], ["Cl", "4e", 0.0087, 0.242, 0.305], ["Cl", "4e", 0.0104, 0.1044, 0.5843], ["Cl", "4e", 0.2077, 0.5433, 0.2873], ["Cl", "4e", 0.2171, 0.143, 0.0361], ["Cl", "4e", 0.3582, 0.57, 0.6221], ["Cl", "4e", 0.4954, 0.6036, 0.9297], ["Cl", "4e", 0.4963, 0.727, 0.2014]], "relaxed_in": "r²SCAN+rVV10", "starting_structure": "a measured one from the Crystallography Open Database"}, "values": {"refractive_index_at_long_wavelengths": 1.74, "electronic_permittivity": 3.04, "refractive_index_at_589_nm": 1.76, "refractive_index_at_589_nm_by_polarisation": {"at 20° from a": 1.75, "along b": 1.77, "at 20° from c": 1.77}, "birefringence_at_long_wavelengths": 0.016, "birefringence_at_589_nm": 0.016, "abbe_number": 55, "onset_of_direct_absorption_at_1_per_μm_eV": 6.08, "onset_above_band_gap_eV": 0.11, "onset_of_direct_absorption_at_10_per_μm_eV": 7.62, "direct_absorption_at_589_nm_per_μm": 0, "efficiency_of_an_ideal_solar_cell_0.5_μm_thick_by_direct_absorption_percent": 0.0}, "ground_state": {"method": "r²SCAN+rVV10", "program": "dft", "energy_above_hull_meV_per_atom": 0, "magnetic_order": "ferromagnetic", "kind_of_order_is_decided_in_this_method": false}, "notes_on_the_results": {"notes": ["Every transition is moved up by 2.14 eV, which makes the least direct gap 6.03 eV, as in HSE06. The band gap in HSE06 is 5.97 eV, and without phonons nothing is absorbed between the two.", "The transition across r²SCAN+rVV10's least direct gap, at the zone-boundary point k = (0, 0.5, 0.5), is weak: its Kane energy 2|p|²/m is 0.01 eV, as a mean over polarisations. Several states lie at each end, and the Kane energy is summed over those at one end. The first transition at that point whose mean Kane energy is 1 eV or more lies 1.49 eV higher.", "The polarisations' onsets lie close together: their spread, from where one reaches 1 per μm to where all do, is 0.04 eV.", "Up to 13 eV, the mean ε₂, smoothed by 0.1 eV, has peaks of 0.30 at 6.6 eV and 6.1 at 10.0 eV.", "The remaining notes are on the crystal's structure and ground state.", "Learned potentials relaxed some other structures of this formula and put them higher, and DFT didn't calculate them, so one may still be lower.", "The magnetic order is undecided, since the lowest states are too close to rank with confidence."]}, "run_times": {"this_property": ["HSE06 single point with band energies (40 atoms, 6 k-points, bands at 6 k-points, spin-polarised): 94 s on 32 vCPUs (AMD EPYC).", "r²SCAN+rVV10 single point with independent-particle optics (40 atoms, 36 k-points, 18-point k-mesh for the optics, 472 bands, k·p interpolation between the k-points, spin-polarised): 3.0 min on 16 vCPUs (AMD EPYC).", "r²SCAN+rVV10 single point with independent-particle optics (40 atoms, 36 k-points, 1 k-point for the optics, 184 empty bands, spin-polarised): 4.0 min on 16 vCPUs (AMD EPYC).", "Together these used 2.7 vCPU-hours."]}}